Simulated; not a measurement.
{"series": "dissociative adsorption, as the reaction changes (crystal: Ge; face: (001)-2×1; cover of the other sites: none; at neighbouring atoms of two dimers in one row (bare Ge and bare Ge))", "what_changes": "the reaction", "about": "These values are gathered from the members' own records, and the series may have further members that aren't given here. A pair of members is compared in the methods that have both. The methods disagree on it if two put it in opposite orders, each by more than any stated margin, and it's otherwise too close to tell if one is within that margin. Signs are counted likewise. A percentage is null where the mean size is within the margin. Agreement between methods doesn't show that they're right.", "quantities": [{"quantity": "the barrier from the lowest earlier minimum on the surface to the saddle, in eV", "methods_and_checks": ["Plane-wave PAW DFT on slabs in the DFT code, with no zero-point terms. A learned potential proposed the structures, r²SCAN+rVV10 converged them, and any other method is a single point on those. This sort of step missed our check against measurements. Against 3 measured activation energies of hydrides' and HCl's sticking on Si(001) and Ge(001), with zero-point terms added and the lowest of our mechanisms for each, r²SCAN+rVV10 was off by 0.33 eV on average (98% of their mean size), and too low in each. On the same structures the error was 0.26 eV (77%) in HSE06-D3(BJ), 0.21 eV (62%) in rev-vdW-DF2, 0.19 eV (57%) in RPBE. An apparent activation energy of sticking is only a rough measure of the saddle's energy from the gas. RPBE has no dispersion term, so can put a state that dispersion binds, as it does a large adsorbed molecule, far too high. The methods' agreement is therefore also counted without it."], "members": [{"member": "AsH₂C(CH₃)₃(g) → AsHC(CH₃)₃* + H*", "r²SCAN+rVV10": 0.49, "HSE06-D3(BJ)": 0.62, "rev-vdW-DF2": 0.5, "RPBE": 0.45}, {"member": "AsH₃(g) → AsH₂* + H*", "r²SCAN+rVV10": 0.42, "HSE06-D3(BJ)": 0.52, "rev-vdW-DF2": 0.45, "RPBE": 0.47}, {"member": "BH₃(g) → BH₂* + H*", "note": "In its lowest product a fragment is also bonded to a further atom of the surface, and other members may have missed such a form.", "r²SCAN+rVV10": 0.71, "HSE06-D3(BJ)": 0.75, "rev-vdW-DF2": 0.64, "RPBE": 0.66}, {"member": "GeH₃CH₃(g) → GeH₂CH₃* + H*", "r²SCAN+rVV10": 0.69, "HSE06-D3(BJ)": 0.8, "rev-vdW-DF2": 0.64, "RPBE": 0.5}, {"member": "GeH₃C₄H₉(g) → GeH₂C₄H₉* + H*", "note": "Its own record lists a doubt.", "r²SCAN+rVV10": 0.57, "HSE06-D3(BJ)": 0.66, "rev-vdW-DF2": 0.57, "RPBE": 0.69}, {"member": "GeH₃SiH₃(g) → GeH₂SiH₃* + H*", "note": "Its own record lists a doubt.", "r²SCAN+rVV10": 0.52, "HSE06-D3(BJ)": 0.67, "rev-vdW-DF2": 0.57, "RPBE": 0.53}, {"member": "GeH₄(g) → GeH₃* + H*", "r²SCAN+rVV10": 0.63, "HSE06-D3(BJ)": 0.73, "rev-vdW-DF2": 0.6, "RPBE": 0.49}, {"member": "Ge₂H₆(g) → Ge₂H₅* + H*", "r²SCAN+rVV10": 0.46, "HSE06-D3(BJ)": 0.63, "rev-vdW-DF2": 0.5, "RPBE": 0.47}, {"member": "H₂O(g) → OH* + H*", "r²SCAN+rVV10": 0.77, "HSE06-D3(BJ)": 0.96, "rev-vdW-DF2": 0.77, "RPBE": 0.86}, {"member": "H₂S(g) → SH* + H*", "r²SCAN+rVV10": 0.21, "HSE06-D3(BJ)": 0.33, "rev-vdW-DF2": 0.26, "RPBE": 0.26}, {"member": "H₂Se(g) → SeH* + H*", "r²SCAN+rVV10": 0.07, "HSE06-D3(BJ)": 0.14, "rev-vdW-DF2": 0.1, "RPBE": 0.09}, {"member": "NH₃(g) → NH₂* + H*", "r²SCAN+rVV10": 1.28, "HSE06-D3(BJ)": 1.44, "rev-vdW-DF2": 1.26, "RPBE": 1.32}, {"member": "PH₂C(CH₃)₃(g) → PHC(CH₃)₃* + H*", "r²SCAN+rVV10": 0.83, "HSE06-D3(BJ)": 0.95, "rev-vdW-DF2": 0.82, "RPBE": 0.87}, {"member": "PH₃(g) → PH₂* + H*", "r²SCAN+rVV10": 0.63, "HSE06-D3(BJ)": 0.75, "rev-vdW-DF2": 0.66, "RPBE": 0.67}, {"member": "SbH₃(g) → SbH₂* + H*", "note": "Its own record lists a doubt.", "r²SCAN+rVV10": 0.32, "HSE06-D3(BJ)": 0.38, "rev-vdW-DF2": 0.35, "RPBE": 0.38}, {"member": "SiHCl₃(g) → SiCl₃* + H*", "r²SCAN+rVV10": 0.42, "HSE06-D3(BJ)": 0.48, "rev-vdW-DF2": 0.42, "RPBE": 0.48}, {"member": "SiH₂Cl₂(g) → SiHCl₂* + H*", "r²SCAN+rVV10": 0.52, "HSE06-D3(BJ)": 0.64, "rev-vdW-DF2": 0.5, "RPBE": 0.28}, {"member": "SiH₃CH₃(g) → SiH₂CH₃* + H*", "r²SCAN+rVV10": 0.63, "HSE06-D3(BJ)": 0.73, "rev-vdW-DF2": 0.65, "RPBE": 0.69}, {"member": "SiH₃Cl(g) → SiH₂Cl* + H*", "r²SCAN+rVV10": 0.48, "HSE06-D3(BJ)": 0.61, "rev-vdW-DF2": 0.51, "RPBE": 0.36}, {"member": "SiH₄(g) → SiH₃* + H*", "note": "Its own record lists a doubt.", "r²SCAN+rVV10": 0.61, "HSE06-D3(BJ)": 0.73, "rev-vdW-DF2": 0.62, "RPBE": 0.48}, {"member": "Si₂H₆(g) → Si₂H₅* + H*", "r²SCAN+rVV10": 0.45, "HSE06-D3(BJ)": 0.62, "rev-vdW-DF2": 0.56, "RPBE": 0.5}, {"member": "Si₃H₈(g) → SiH(SiH₃)₂* + H*", "note": "Its own record lists a doubt.", "r²SCAN+rVV10": 0.57, "HSE06-D3(BJ)": 0.82, "rev-vdW-DF2": 0.6, "RPBE": 0.24}, {"member": "Si₃H₈(g) → Si₃H₇* + H*", "r²SCAN+rVV10": 0.56, "HSE06-D3(BJ)": 0.7, "rev-vdW-DF2": 0.47, "RPBE": 0.12}, {"member": "SnH₄(g) → SnH₃* + H*", "note": "No path was found."}], "agreement": {"margin": 0.03, "all methods but RPBE": {"on_each_member's_sign": {"agree": 23, "disagree": 0}, "on_each_pair's_order": {"agree": 196, "disagree": 11, "too_close_to_tell": 46}}, "all methods": {"on_each_member's_sign": {"agree": 23, "disagree": 0}, "on_each_pair's_order": {"agree": 151, "disagree": 43, "too_close_to_tell": 59}}, "HSE06-D3(BJ) against r²SCAN+rVV10": {"on_each_member's_sign": {"agree": 23, "disagree": 0}, "on_each_pair's_order": {"agree": 210, "disagree": 5, "too_close_to_tell": 38}, "mean_difference": 0.123, "mean_absolute_difference_as_percent_of_the_mean_size": 22.0, "mean_absolute_difference_in_changes_between_members_as_percent_of_their_mean_size": 21.3}, "rev-vdW-DF2 against r²SCAN+rVV10": {"on_each_member's_sign": {"agree": 23, "disagree": 0}, "on_each_pair's_order": {"agree": 207, "disagree": 5, "too_close_to_tell": 41}, "mean_difference": 0.00783, "mean_absolute_difference_as_percent_of_the_mean_size": 5.9, "mean_absolute_difference_in_changes_between_members_as_percent_of_their_mean_size": 19.4}, "RPBE against r²SCAN+rVV10": {"on_each_member's_sign": {"agree": 23, "disagree": 0}, "on_each_pair's_order": {"agree": 166, "disagree": 35, "too_close_to_tell": 52}, "mean_difference": -0.0426, "mean_absolute_difference_as_percent_of_the_mean_size": 18.5, "mean_absolute_difference_in_changes_between_members_as_percent_of_their_mean_size": 62.1}}}, {"quantity": "the largest rise on the whole way from the reactants to the products, any desorption included, in eV", "methods_and_checks": ["Plane-wave PAW DFT on slabs in the DFT code, with no zero-point terms. A learned potential proposed the structures, r²SCAN+rVV10 converged them, and any other method is a single point on those. This sort of step missed our check against measurements. Against 3 measured activation energies of hydrides' and HCl's sticking on Si(001) and Ge(001), with zero-point terms added and the lowest of our mechanisms for each, r²SCAN+rVV10 was off by 0.33 eV on average (98% of their mean size), and too low in each. On the same structures the error was 0.26 eV (77%) in HSE06-D3(BJ), 0.21 eV (62%) in rev-vdW-DF2, 0.19 eV (57%) in RPBE. An apparent activation energy of sticking is only a rough measure of the saddle's energy from the gas. RPBE has no dispersion term, so can put a state that dispersion binds, as it does a large adsorbed molecule, far too high. The methods' agreement is therefore also counted without it."], "members": [{"member": "AsH₂C(CH₃)₃(g) → AsHC(CH₃)₃* + H*", "r²SCAN+rVV10": 0.49, "HSE06-D3(BJ)": 0.62, "rev-vdW-DF2": 0.5, "RPBE": 0.45}, {"member": "AsH₃(g) → AsH₂* + H*", "r²SCAN+rVV10": 0.42, "HSE06-D3(BJ)": 0.52, "rev-vdW-DF2": 0.45, "RPBE": 0.47}, {"member": "BH₃(g) → BH₂* + H*", "note": "In its lowest product a fragment is also bonded to a further atom of the surface, and other members may have missed such a form.", "r²SCAN+rVV10": 0.71, "HSE06-D3(BJ)": 0.75, "rev-vdW-DF2": 0.64, "RPBE": 0.66}, {"member": "GeH₃CH₃(g) → GeH₂CH₃* + H*", "r²SCAN+rVV10": 0.69, "HSE06-D3(BJ)": 0.8, "rev-vdW-DF2": 0.64, "RPBE": 0.67}, {"member": "GeH₃C₄H₉(g) → GeH₂C₄H₉* + H*", "note": "Its own record lists a doubt.", "r²SCAN+rVV10": 0.57, "HSE06-D3(BJ)": 0.66, "rev-vdW-DF2": 0.57, "RPBE": 0.99}, {"member": "GeH₃SiH₃(g) → GeH₂SiH₃* + H*", "note": "Its own record lists a doubt.", "r²SCAN+rVV10": 0.52, "HSE06-D3(BJ)": 0.67, "rev-vdW-DF2": 0.57, "RPBE": 0.72}, {"member": "GeH₄(g) → GeH₃* + H*", "r²SCAN+rVV10": 0.63, "HSE06-D3(BJ)": 0.73, "rev-vdW-DF2": 0.6, "RPBE": 0.67}, {"member": "Ge₂H₆(g) → Ge₂H₅* + H*", "r²SCAN+rVV10": 0.46, "HSE06-D3(BJ)": 0.63, "rev-vdW-DF2": 0.5, "RPBE": 0.67}, {"member": "H₂O(g) → OH* + H*", "r²SCAN+rVV10": 0.77, "HSE06-D3(BJ)": 0.96, "rev-vdW-DF2": 0.77, "RPBE": 0.86}, {"member": "H₂S(g) → SH* + H*", "r²SCAN+rVV10": 0.21, "HSE06-D3(BJ)": 0.33, "rev-vdW-DF2": 0.26, "RPBE": 0.26}, {"member": "H₂Se(g) → SeH* + H*", "r²SCAN+rVV10": 0.07, "HSE06-D3(BJ)": 0.14, "rev-vdW-DF2": 0.1, "RPBE": 0.09}, {"member": "NH₃(g) → NH₂* + H*", "r²SCAN+rVV10": 1.28, "HSE06-D3(BJ)": 1.44, "rev-vdW-DF2": 1.26, "RPBE": 1.32}, {"member": "PH₂C(CH₃)₃(g) → PHC(CH₃)₃* + H*", "r²SCAN+rVV10": 0.83, "HSE06-D3(BJ)": 0.95, "rev-vdW-DF2": 0.82, "RPBE": 0.87}, {"member": "PH₃(g) → PH₂* + H*", "r²SCAN+rVV10": 0.63, "HSE06-D3(BJ)": 0.75, "rev-vdW-DF2": 0.66, "RPBE": 0.67}, {"member": "SbH₃(g) → SbH₂* + H*", "note": "Its own record lists a doubt.", "r²SCAN+rVV10": 0.32, "HSE06-D3(BJ)": 0.38, "rev-vdW-DF2": 0.35, "RPBE": 0.38}, {"member": "SiHCl₃(g) → SiCl₃* + H*", "r²SCAN+rVV10": 0.42, "HSE06-D3(BJ)": 0.48, "rev-vdW-DF2": 0.42, "RPBE": 0.73}, {"member": "SiH₂Cl₂(g) → SiHCl₂* + H*", "r²SCAN+rVV10": 0.52, "HSE06-D3(BJ)": 0.64, "rev-vdW-DF2": 0.5, "RPBE": 0.68}, {"member": "SiH₃CH₃(g) → SiH₂CH₃* + H*", "r²SCAN+rVV10": 0.63, "HSE06-D3(BJ)": 0.73, "rev-vdW-DF2": 0.65, "RPBE": 0.78}, {"member": "SiH₃Cl(g) → SiH₂Cl* + H*", "r²SCAN+rVV10": 0.48, "HSE06-D3(BJ)": 0.61, "rev-vdW-DF2": 0.51, "RPBE": 0.61}, {"member": "SiH₄(g) → SiH₃* + H*", "note": "Its own record lists a doubt.", "r²SCAN+rVV10": 0.61, "HSE06-D3(BJ)": 0.73, "rev-vdW-DF2": 0.62, "RPBE": 0.7}, {"member": "Si₂H₆(g) → Si₂H₅* + H*", "r²SCAN+rVV10": 0.45, "HSE06-D3(BJ)": 0.62, "rev-vdW-DF2": 0.56, "RPBE": 0.75}, {"member": "Si₃H₈(g) → SiH(SiH₃)₂* + H*", "note": "Its own record lists a doubt.", "r²SCAN+rVV10": 0.57, "HSE06-D3(BJ)": 0.82, "rev-vdW-DF2": 0.6, "RPBE": 0.73}, {"member": "Si₃H₈(g) → Si₃H₇* + H*", "r²SCAN+rVV10": 0.56, "HSE06-D3(BJ)": 0.7, "rev-vdW-DF2": 0.47, "RPBE": 0.78}, {"member": "SnH₄(g) → SnH₃* + H*", "note": "No path was found."}], "agreement": {"margin": 0.03, "all methods but RPBE": {"on_each_member's_sign": {"agree": 23, "disagree": 0}, "on_each_pair's_order": {"agree": 196, "disagree": 11, "too_close_to_tell": 46}}, "all methods": {"on_each_member's_sign": {"agree": 23, "disagree": 0}, "on_each_pair's_order": {"agree": 152, "disagree": 48, "too_close_to_tell": 53}}, "HSE06-D3(BJ) against r²SCAN+rVV10": {"on_each_member's_sign": {"agree": 23, "disagree": 0}, "on_each_pair's_order": {"agree": 210, "disagree": 5, "too_close_to_tell": 38}, "mean_difference": 0.123, "mean_absolute_difference_as_percent_of_the_mean_size": 22.0, "mean_absolute_difference_in_changes_between_members_as_percent_of_their_mean_size": 21.3}, "rev-vdW-DF2 against r²SCAN+rVV10": {"on_each_member's_sign": {"agree": 23, "disagree": 0}, "on_each_pair's_order": {"agree": 207, "disagree": 5, "too_close_to_tell": 41}, "mean_difference": 0.00783, "mean_absolute_difference_as_percent_of_the_mean_size": 5.9, "mean_absolute_difference_in_changes_between_members_as_percent_of_their_mean_size": 19.4}, "RPBE against r²SCAN+rVV10": {"on_each_member's_sign": {"agree": 23, "disagree": 0}, "on_each_pair's_order": {"agree": 164, "disagree": 39, "too_close_to_tell": 50}, "mean_difference": 0.116, "mean_absolute_difference_as_percent_of_the_mean_size": 22.5, "mean_absolute_difference_in_changes_between_members_as_percent_of_their_mean_size": 54.8}}}, {"quantity": "the saddle's energy from the gas, in eV", "methods_and_checks": ["Plane-wave PAW DFT on slabs in the DFT code, with no zero-point terms. A learned potential proposed the structures, r²SCAN+rVV10 converged them, and any other method is a single point on those. This sort of step missed our check against measurements. Against 3 measured activation energies of hydrides' and HCl's sticking on Si(001) and Ge(001), with zero-point terms added and the lowest of our mechanisms for each, r²SCAN+rVV10 was off by 0.33 eV on average (98% of their mean size), and too low in each. On the same structures the error was 0.26 eV (77%) in HSE06-D3(BJ), 0.21 eV (62%) in rev-vdW-DF2, 0.19 eV (57%) in RPBE. An apparent activation energy of sticking is only a rough measure of the saddle's energy from the gas. RPBE has no dispersion term, so can put a state that dispersion binds, as it does a large adsorbed molecule, far too high. The methods' agreement is therefore also counted without it."], "members": [{"member": "AsH₂C(CH₃)₃(g) → AsHC(CH₃)₃* + H*", "r²SCAN+rVV10": -0.8, "HSE06-D3(BJ)": -0.88, "rev-vdW-DF2": -0.53, "RPBE": 0.18}, {"member": "AsH₃(g) → AsH₂* + H*", "r²SCAN+rVV10": -0.4, "HSE06-D3(BJ)": -0.45, "rev-vdW-DF2": -0.17, "RPBE": 0.28}, {"member": "BH₃(g) → BH₂* + H*", "note": "In its lowest product a fragment is also bonded to a further atom of the surface, and other members may have missed such a form.", "r²SCAN+rVV10": -0.77, "HSE06-D3(BJ)": -0.7, "rev-vdW-DF2": -0.54, "RPBE": -0.21}, {"member": "GeH₃CH₃(g) → GeH₂CH₃* + H*", "r²SCAN+rVV10": 0.12, "HSE06-D3(BJ)": 0.12, "rev-vdW-DF2": 0.19, "RPBE": 0.67}, {"member": "GeH₃C₄H₉(g) → GeH₂C₄H₉* + H*", "note": "Its own record lists a doubt.", "r²SCAN+rVV10": -0.14, "HSE06-D3(BJ)": -0.21, "rev-vdW-DF2": -0.02, "RPBE": 0.99}, {"member": "GeH₃SiH₃(g) → GeH₂SiH₃* + H*", "note": "Its own record lists a doubt.", "r²SCAN+rVV10": -0.09, "HSE06-D3(BJ)": -0.11, "rev-vdW-DF2": 0.05, "RPBE": 0.72}, {"member": "GeH₄(g) → GeH₃* + H*", "r²SCAN+rVV10": 0.23, "HSE06-D3(BJ)": 0.24, "rev-vdW-DF2": 0.29, "RPBE": 0.67}, {"member": "Ge₂H₆(g) → Ge₂H₅* + H*", "r²SCAN+rVV10": -0.16, "HSE06-D3(BJ)": -0.16, "rev-vdW-DF2": 0.0, "RPBE": 0.67}, {"member": "H₂O(g) → OH* + H*", "r²SCAN+rVV10": 0.13, "HSE06-D3(BJ)": 0.39, "rev-vdW-DF2": 0.29, "RPBE": 0.67}, {"member": "H₂S(g) → SH* + H*", "r²SCAN+rVV10": -0.58, "HSE06-D3(BJ)": -0.51, "rev-vdW-DF2": -0.41, "RPBE": 0.0}, {"member": "H₂Se(g) → SeH* + H*", "r²SCAN+rVV10": -0.8, "HSE06-D3(BJ)": -0.82, "rev-vdW-DF2": -0.64, "RPBE": -0.22}, {"member": "NH₃(g) → NH₂* + H*", "r²SCAN+rVV10": 0.05, "HSE06-D3(BJ)": 0.25, "rev-vdW-DF2": 0.25, "RPBE": 0.66}, {"member": "PH₂C(CH₃)₃(g) → PHC(CH₃)₃* + H*", "r²SCAN+rVV10": -0.73, "HSE06-D3(BJ)": -0.73, "rev-vdW-DF2": -0.42, "RPBE": 0.48}, {"member": "PH₃(g) → PH₂* + H*", "r²SCAN+rVV10": -0.41, "HSE06-D3(BJ)": -0.38, "rev-vdW-DF2": -0.17, "RPBE": 0.27}, {"member": "SbH₃(g) → SbH₂* + H*", "note": "Its own record lists a doubt.", "r²SCAN+rVV10": -0.51, "HSE06-D3(BJ)": -0.66, "rev-vdW-DF2": -0.29, "RPBE": 0.2}, {"member": "SiHCl₃(g) → SiCl₃* + H*", "r²SCAN+rVV10": 0.0, "HSE06-D3(BJ)": -0.12, "rev-vdW-DF2": 0.04, "RPBE": 0.73}, {"member": "SiH₂Cl₂(g) → SiHCl₂* + H*", "r²SCAN+rVV10": -0.02, "HSE06-D3(BJ)": -0.07, "rev-vdW-DF2": 0.07, "RPBE": 0.68}, {"member": "SiH₃CH₃(g) → SiH₂CH₃* + H*", "r²SCAN+rVV10": 0.15, "HSE06-D3(BJ)": 0.14, "rev-vdW-DF2": 0.25, "RPBE": 0.78}, {"member": "SiH₃Cl(g) → SiH₂Cl* + H*", "r²SCAN+rVV10": 0.09, "HSE06-D3(BJ)": 0.07, "rev-vdW-DF2": 0.18, "RPBE": 0.61}, {"member": "SiH₄(g) → SiH₃* + H*", "note": "Its own record lists a doubt.", "r²SCAN+rVV10": 0.24, "HSE06-D3(BJ)": 0.25, "rev-vdW-DF2": 0.33, "RPBE": 0.7}, {"member": "Si₂H₆(g) → Si₂H₅* + H*", "r²SCAN+rVV10": -0.1, "HSE06-D3(BJ)": -0.11, "rev-vdW-DF2": 0.09, "RPBE": 0.75}, {"member": "Si₃H₈(g) → SiH(SiH₃)₂* + H*", "note": "Its own record lists a doubt.", "r²SCAN+rVV10": -0.19, "HSE06-D3(BJ)": -0.25, "rev-vdW-DF2": -0.03, "RPBE": 0.73}, {"member": "Si₃H₈(g) → Si₃H₇* + H*", "r²SCAN+rVV10": -0.22, "HSE06-D3(BJ)": -0.4, "rev-vdW-DF2": -0.12, "RPBE": 0.78}, {"member": "SnH₄(g) → SnH₃* + H*", "note": "No path was found."}], "agreement": {"margin": 0.03, "all methods but RPBE": {"on_each_member's_sign": {"agree": 16, "disagree": 4, "too_close_to_tell": 3}, "on_each_pair's_order": {"agree": 223, "disagree": 8, "too_close_to_tell": 22}}, "all methods": {"on_each_member's_sign": {"agree": 9, "disagree": 13, "too_close_to_tell": 1}, "on_each_pair's_order": {"agree": 148, "disagree": 68, "too_close_to_tell": 37}}, "HSE06-D3(BJ) against r²SCAN+rVV10": {"on_each_member's_sign": {"agree": 21, "disagree": 0, "too_close_to_tell": 2}, "on_each_pair's_order": {"agree": 227, "disagree": 6, "too_close_to_tell": 20}, "mean_difference": -0.00826, "mean_absolute_difference_as_percent_of_the_mean_size": 21.5, "mean_absolute_difference_in_changes_between_members_as_percent_of_their_mean_size": 25.9}, "rev-vdW-DF2 against r²SCAN+rVV10": {"on_each_member's_sign": {"agree": 16, "disagree": 2, "too_close_to_tell": 5}, "on_each_pair's_order": {"agree": 229, "disagree": 3, "too_close_to_tell": 21}, "mean_difference": 0.157, "mean_absolute_difference_as_percent_of_the_mean_size": 51.9, "mean_absolute_difference_in_changes_between_members_as_percent_of_their_mean_size": 21.0}, "RPBE against r²SCAN+rVV10": {"on_each_member's_sign": {"agree": 9, "disagree": 11, "too_close_to_tell": 3}, "on_each_pair's_order": {"agree": 154, "disagree": 55, "too_close_to_tell": 44}, "mean_difference": 0.726, "mean_absolute_difference_as_percent_of_the_mean_size": 241.0, "mean_absolute_difference_in_changes_between_members_as_percent_of_their_mean_size": 59.9}}}, {"quantity": "the adsorption energy, in eV", "methods_and_checks": ["Plane-wave PAW DFT on slabs in the DFT code, with no zero-point terms. A learned potential proposed the structures, r²SCAN+rVV10 converged them, and any other method is a single point on those. This sort of step missed our check against measurements. Against 3 measured activation energies of hydrides' and HCl's sticking on Si(001) and Ge(001), with zero-point terms added and the lowest of our mechanisms for each, r²SCAN+rVV10 was off by 0.33 eV on average (98% of their mean size), and too low in each. On the same structures the error was 0.26 eV (77%) in HSE06-D3(BJ), 0.21 eV (62%) in rev-vdW-DF2, 0.19 eV (57%) in RPBE. An apparent activation energy of sticking is only a rough measure of the saddle's energy from the gas. RPBE has no dispersion term, so can put a state that dispersion binds, as it does a large adsorbed molecule, far too high. The methods' agreement is therefore also counted without it."], "members": [{"member": "AsH₂C(CH₃)₃(g) → AsHC(CH₃)₃* + H*", "r²SCAN+rVV10": -1.29, "HSE06-D3(BJ)": -1.5, "rev-vdW-DF2": -1.03, "RPBE": -0.27}, {"member": "AsH₃(g) → AsH₂* + H*", "r²SCAN+rVV10": -0.82, "HSE06-D3(BJ)": -0.97, "rev-vdW-DF2": -0.62, "RPBE": -0.2}, {"member": "BH₃(g) → BH₂* + H*", "note": "In its lowest product a fragment is also bonded to a further atom of the surface, and other members may have missed such a form.", "r²SCAN+rVV10": -1.48, "HSE06-D3(BJ)": -1.44, "rev-vdW-DF2": -1.18, "RPBE": -0.88}, {"member": "GeH₃CH₃(g) → GeH₂CH₃* + H*", "r²SCAN+rVV10": -0.57, "HSE06-D3(BJ)": -0.68, "rev-vdW-DF2": -0.45, "RPBE": 0.17}, {"member": "GeH₃C₄H₉(g) → GeH₂C₄H₉* + H*", "note": "Its own record lists a doubt.", "r²SCAN+rVV10": -0.71, "HSE06-D3(BJ)": -0.87, "rev-vdW-DF2": -0.59, "RPBE": 0.3}, {"member": "GeH₃SiH₃(g) → GeH₂SiH₃* + H*", "note": "Its own record lists a doubt.", "r²SCAN+rVV10": -0.61, "HSE06-D3(BJ)": -0.78, "rev-vdW-DF2": -0.52, "RPBE": 0.19}, {"member": "GeH₄(g) → GeH₃* + H*", "r²SCAN+rVV10": -0.4, "HSE06-D3(BJ)": -0.5, "rev-vdW-DF2": -0.31, "RPBE": 0.18}, {"member": "Ge₂H₆(g) → Ge₂H₅* + H*", "r²SCAN+rVV10": -0.61, "HSE06-D3(BJ)": -0.79, "rev-vdW-DF2": -0.51, "RPBE": 0.2}, {"member": "H₂O(g) → OH* + H*", "r²SCAN+rVV10": -0.65, "HSE06-D3(BJ)": -0.57, "rev-vdW-DF2": -0.48, "RPBE": -0.19}, {"member": "H₂S(g) → SH* + H*", "r²SCAN+rVV10": -0.79, "HSE06-D3(BJ)": -0.83, "rev-vdW-DF2": -0.66, "RPBE": -0.26}, {"member": "H₂Se(g) → SeH* + H*", "r²SCAN+rVV10": -0.87, "HSE06-D3(BJ)": -0.95, "rev-vdW-DF2": -0.74, "RPBE": -0.32}, {"member": "NH₃(g) → NH₂* + H*", "r²SCAN+rVV10": -1.23, "HSE06-D3(BJ)": -1.2, "rev-vdW-DF2": -1.01, "RPBE": -0.65}, {"member": "PH₂C(CH₃)₃(g) → PHC(CH₃)₃* + H*", "r²SCAN+rVV10": -1.55, "HSE06-D3(BJ)": -1.69, "rev-vdW-DF2": -1.24, "RPBE": -0.39}, {"member": "PH₃(g) → PH₂* + H*", "r²SCAN+rVV10": -1.04, "HSE06-D3(BJ)": -1.13, "rev-vdW-DF2": -0.83, "RPBE": -0.4}, {"member": "SbH₃(g) → SbH₂* + H*", "note": "Its own record lists a doubt.", "r²SCAN+rVV10": -0.83, "HSE06-D3(BJ)": -1.03, "rev-vdW-DF2": -0.64, "RPBE": -0.18}, {"member": "SiHCl₃(g) → SiCl₃* + H*", "r²SCAN+rVV10": -0.42, "HSE06-D3(BJ)": -0.6, "rev-vdW-DF2": -0.38, "RPBE": 0.25}, {"member": "SiH₂Cl₂(g) → SiHCl₂* + H*", "r²SCAN+rVV10": -0.53, "HSE06-D3(BJ)": -0.71, "rev-vdW-DF2": -0.43, "RPBE": 0.39}, {"member": "SiH₃CH₃(g) → SiH₂CH₃* + H*", "r²SCAN+rVV10": -0.48, "HSE06-D3(BJ)": -0.58, "rev-vdW-DF2": -0.4, "RPBE": 0.09}, {"member": "SiH₃Cl(g) → SiH₂Cl* + H*", "r²SCAN+rVV10": -0.4, "HSE06-D3(BJ)": -0.54, "rev-vdW-DF2": -0.33, "RPBE": 0.26}, {"member": "SiH₄(g) → SiH₃* + H*", "note": "Its own record lists a doubt.", "r²SCAN+rVV10": -0.37, "HSE06-D3(BJ)": -0.48, "rev-vdW-DF2": -0.28, "RPBE": 0.22}, {"member": "Si₂H₆(g) → Si₂H₅* + H*", "r²SCAN+rVV10": -0.55, "HSE06-D3(BJ)": -0.73, "rev-vdW-DF2": -0.47, "RPBE": 0.24}, {"member": "Si₃H₈(g) → SiH(SiH₃)₂* + H*", "note": "Its own record lists a doubt.", "r²SCAN+rVV10": -0.75, "HSE06-D3(BJ)": -1.07, "rev-vdW-DF2": -0.63, "RPBE": 0.49}, {"member": "Si₃H₈(g) → Si₃H₇* + H*", "r²SCAN+rVV10": -0.79, "HSE06-D3(BJ)": -1.09, "rev-vdW-DF2": -0.6, "RPBE": 0.67}, {"member": "SnH₄(g) → SnH₃* + H*", "note": "Its own record lists a doubt.", "r²SCAN+rVV10": -0.54, "HSE06-D3(BJ)": -0.62, "rev-vdW-DF2": -0.41, "RPBE": -0.03}], "agreement": {"margin": 0.03, "all methods but RPBE": {"on_each_member's_sign": {"agree": 24, "disagree": 0}, "on_each_pair's_order": {"agree": 232, "disagree": 17, "too_close_to_tell": 27}}, "all methods": {"on_each_member's_sign": {"agree": 10, "disagree": 13, "too_close_to_tell": 1}, "on_each_pair's_order": {"agree": 166, "disagree": 81, "too_close_to_tell": 29}}, "HSE06-D3(BJ) against r²SCAN+rVV10": {"on_each_member's_sign": {"agree": 24, "disagree": 0}, "on_each_pair's_order": {"agree": 238, "disagree": 15, "too_close_to_tell": 23}, "mean_difference": -0.128, "mean_absolute_difference_as_percent_of_the_mean_size": 18.4, "mean_absolute_difference_in_changes_between_members_as_percent_of_their_mean_size": 28.5}, "rev-vdW-DF2 against r²SCAN+rVV10": {"on_each_member's_sign": {"agree": 24, "disagree": 0}, "on_each_pair's_order": {"agree": 244, "disagree": 1, "too_close_to_tell": 31}, "mean_difference": 0.147, "mean_absolute_difference_as_percent_of_the_mean_size": 19.4, "mean_absolute_difference_in_changes_between_members_as_percent_of_their_mean_size": 22.1}, "RPBE against r²SCAN+rVV10": {"on_each_member's_sign": {"agree": 10, "disagree": 13, "too_close_to_tell": 1}, "on_each_pair's_order": {"agree": 190, "disagree": 56, "too_close_to_tell": 30}, "mean_difference": 0.757, "mean_absolute_difference_as_percent_of_the_mean_size": 99.3, "mean_absolute_difference_in_changes_between_members_as_percent_of_their_mean_size": 74.4}}}, {"quantity": "the reaction energy, in eV", "methods_and_checks": ["Plane-wave PAW DFT on slabs in the DFT code, with no zero-point terms. A learned potential proposed the structures, r²SCAN+rVV10 converged them, and any other method is a single point on those. This sort of step missed our check against measurements. Against 3 measured activation energies of hydrides' and HCl's sticking on Si(001) and Ge(001), with zero-point terms added and the lowest of our mechanisms for each, r²SCAN+rVV10 was off by 0.33 eV on average (98% of their mean size), and too low in each. On the same structures the error was 0.26 eV (77%) in HSE06-D3(BJ), 0.21 eV (62%) in rev-vdW-DF2, 0.19 eV (57%) in RPBE. An apparent activation energy of sticking is only a rough measure of the saddle's energy from the gas. RPBE has no dispersion term, so can put a state that dispersion binds, as it does a large adsorbed molecule, far too high. The methods' agreement is therefore also counted without it."], "members": [{"member": "AsH₂C(CH₃)₃(g) → AsHC(CH₃)₃* + H*", "r²SCAN+rVV10": -1.86, "HSE06-D3(BJ)": -1.96, "rev-vdW-DF2": -1.48, "RPBE": -0.57}, {"member": "AsH₃(g) → AsH₂* + H*", "r²SCAN+rVV10": -1.54, "HSE06-D3(BJ)": -1.6, "rev-vdW-DF2": -1.2, "RPBE": -0.79}, {"member": "BH₃(g) → BH₂* + H*", "note": "In its lowest product a fragment is also bonded to a further atom of the surface, and other members may have missed such a form.", "r²SCAN+rVV10": -1.77, "HSE06-D3(BJ)": -1.64, "rev-vdW-DF2": -1.45, "RPBE": -1.07}, {"member": "GeH₃CH₃(g) → GeH₂CH₃* + H*", "note": "In RPBE another of its products lies lower.", "r²SCAN+rVV10": -1.59, "HSE06-D3(BJ)": -1.65, "rev-vdW-DF2": -1.25, "RPBE": -0.73}, {"member": "GeH₃C₄H₉(g) → GeH₂C₄H₉* + H*", "note": "Its own record lists a doubt.", "r²SCAN+rVV10": -1.85, "HSE06-D3(BJ)": -1.97, "rev-vdW-DF2": -1.46, "RPBE": -0.52}, {"member": "GeH₃SiH₃(g) → GeH₂SiH₃* + H*", "note": "Its own record lists a doubt.", "r²SCAN+rVV10": -1.73, "HSE06-D3(BJ)": -1.85, "rev-vdW-DF2": -1.36, "RPBE": -0.68}, {"member": "GeH₄(g) → GeH₃* + H*", "r²SCAN+rVV10": -1.46, "HSE06-D3(BJ)": -1.49, "rev-vdW-DF2": -1.12, "RPBE": -0.77}, {"member": "Ge₂H₆(g) → Ge₂H₅* + H*", "r²SCAN+rVV10": -1.8, "HSE06-D3(BJ)": -1.9, "rev-vdW-DF2": -1.42, "RPBE": -0.73}, {"member": "H₂O(g) → OH* + H*", "r²SCAN+rVV10": -1.07, "HSE06-D3(BJ)": -0.88, "rev-vdW-DF2": -0.72, "RPBE": -0.43}, {"member": "H₂S(g) → SH* + H*", "r²SCAN+rVV10": -1.52, "HSE06-D3(BJ)": -1.49, "rev-vdW-DF2": -1.19, "RPBE": -0.84}, {"member": "H₂Se(g) → SeH* + H*", "r²SCAN+rVV10": -1.72, "HSE06-D3(BJ)": -1.74, "rev-vdW-DF2": -1.39, "RPBE": -1.02}, {"member": "NH₃(g) → NH₂* + H*", "r²SCAN+rVV10": -0.82, "HSE06-D3(BJ)": -0.69, "rev-vdW-DF2": -0.48, "RPBE": -0.14}, {"member": "PH₂C(CH₃)₃(g) → PHC(CH₃)₃* + H*", "r²SCAN+rVV10": -1.54, "HSE06-D3(BJ)": -1.6, "rev-vdW-DF2": -1.18, "RPBE": -0.42}, {"member": "PH₃(g) → PH₂* + H*", "r²SCAN+rVV10": -1.35, "HSE06-D3(BJ)": -1.37, "rev-vdW-DF2": -1.01, "RPBE": -0.62}, {"member": "SbH₃(g) → SbH₂* + H*", "note": "Its own record lists a doubt.", "r²SCAN+rVV10": -1.75, "HSE06-D3(BJ)": -1.85, "rev-vdW-DF2": -1.4, "RPBE": -0.94}, {"member": "SiHCl₃(g) → SiCl₃* + H*", "r²SCAN+rVV10": -1.56, "HSE06-D3(BJ)": -1.69, "rev-vdW-DF2": -1.24, "RPBE": -0.58}, {"member": "SiH₂Cl₂(g) → SiHCl₂* + H*", "r²SCAN+rVV10": -1.53, "HSE06-D3(BJ)": -1.63, "rev-vdW-DF2": -1.2, "RPBE": -0.57}, {"member": "SiH₃CH₃(g) → SiH₂CH₃* + H*", "r²SCAN+rVV10": -1.44, "HSE06-D3(BJ)": -1.5, "rev-vdW-DF2": -1.09, "RPBE": -0.58}, {"member": "SiH₃Cl(g) → SiH₂Cl* + H*", "r²SCAN+rVV10": -1.44, "HSE06-D3(BJ)": -1.5, "rev-vdW-DF2": -1.09, "RPBE": -0.58}, {"member": "SiH₄(g) → SiH₃* + H*", "note": "Its own record lists a doubt.", "r²SCAN+rVV10": -1.32, "HSE06-D3(BJ)": -1.35, "rev-vdW-DF2": -0.98, "RPBE": -0.64}, {"member": "Si₂H₆(g) → Si₂H₅* + H*", "r²SCAN+rVV10": -1.59, "HSE06-D3(BJ)": -1.72, "rev-vdW-DF2": -1.24, "RPBE": -0.59}, {"member": "Si₃H₈(g) → SiH(SiH₃)₂* + H*", "note": "Its own record lists a doubt. In RPBE another of its products lies lower.", "r²SCAN+rVV10": -1.85, "HSE06-D3(BJ)": -2.07, "rev-vdW-DF2": -1.47, "RPBE": -0.48}, {"member": "Si₃H₈(g) → Si₃H₇* + H*", "r²SCAN+rVV10": -1.81, "HSE06-D3(BJ)": -2.01, "rev-vdW-DF2": -1.38, "RPBE": -0.39}, {"member": "SnH₄(g) → SnH₃* + H*", "note": "Its own record lists a doubt.", "r²SCAN+rVV10": -1.69, "HSE06-D3(BJ)": -1.75, "rev-vdW-DF2": -1.35, "RPBE": -0.97}], "agreement": {"margin": 0.03, "all methods but RPBE": {"on_each_member's_sign": {"agree": 24, "disagree": 0}, "on_each_pair's_order": {"agree": 224, "disagree": 10, "too_close_to_tell": 42}}, "all methods": {"on_each_member's_sign": {"agree": 24, "disagree": 0}, "on_each_pair's_order": {"agree": 120, "disagree": 117, "too_close_to_tell": 39}}, "HSE06-D3(BJ) against r²SCAN+rVV10": {"on_each_member's_sign": {"agree": 24, "disagree": 0}, "on_each_pair's_order": {"agree": 235, "disagree": 7, "too_close_to_tell": 34}, "mean_difference": -0.0542, "mean_absolute_difference_as_percent_of_the_mean_size": 6.0, "mean_absolute_difference_in_changes_between_members_as_percent_of_their_mean_size": 38.2}, "rev-vdW-DF2 against r²SCAN+rVV10": {"on_each_member's_sign": {"agree": 24, "disagree": 0}, "on_each_pair's_order": {"agree": 239, "disagree": 1, "too_close_to_tell": 36}, "mean_difference": 0.352, "mean_absolute_difference_as_percent_of_the_mean_size": 22.5, "mean_absolute_difference_in_changes_between_members_as_percent_of_their_mean_size": 9.9}, "RPBE against r²SCAN+rVV10": {"on_each_member's_sign": {"agree": 24, "disagree": 0}, "on_each_pair's_order": {"agree": 135, "disagree": 97, "too_close_to_tell": 44}, "mean_difference": 0.915, "mean_absolute_difference_as_percent_of_the_mean_size": 58.4, "mean_absolute_difference_in_changes_between_members_as_percent_of_their_mean_size": 100.7}}}]}